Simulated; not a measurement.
{"formula": "CaMgSi", "space_group": "Pnma", "property": "sound speeds, the Debye temperature, and rough estimates of the thermal conductivity", "method": {"name": "Christoffel's equation for sound, starting from the crystal as relaxed in r²SCAN+rVV10", "program": "dft", "run_in": "r²SCAN+rVV10", "by_quantity": ["Debye temperature, longitudinal speed of sound, transverse speed of sound: r²SCAN+rVV10, from the elastic constants"], "in_general": "The elastic constants, from strained cells in the ground state's own method, give the speeds and the Debye temperature. Cahill's model gives the conductivity of a glass, and Slack's formula a rough one for the crystal, with no scattering calculated and the anharmonicity guessed from Poisson's ratio. In our test on 51 measured crystals, with r²SCAN's elastic constants, Slack's was typically off by a factor of 2.6, either way. The ground state's own program gives the stresses. Our own scripts fit the elastic constants to them, and apply the published formulas."}, "values": {"longitudinal_sound_speed_of_a_polycrystal_in_km/s": 7.11, "shear_sound_speed_of_a_polycrystal_in_km/s": 4.46, "Debye_mean_of_the_sound_speeds_in_km/s": 4.9, "highest_sound_speed_in_any_direction_in_km/s": 7.57, "lowest_sound_speed_in_any_direction_in_km/s": 3.91, "acoustic_impedance_of_a_polycrystal_in_MRayl": 16.1, "Debye_temperature_from_the_elastic_constants_in_K": 515, "least_lattice_thermal_conductivity_at_300_K_by_Cahill's_model_in_W/(m_K)": 0.95, "lattice_thermal_conductivity_at_300_K_by_Slack's_formula_in_W/(m_K)": 17.6}, "structure": {"cell": {"a": 7.452, "b": 4.419, "c": 8.247}, "sites": [["Ca", "4c", 0.0186, 0.25, 0.1814], ["Mg", "4c", 0.1439, 0.25, 0.5642], ["Si", "4c", 0.2709, 0.25, 0.8862]], "relaxed_in": "r²SCAN+rVV10", "starting_structure": "a measured one from the Crystallography Open Database"}, "notes_on_the_results": {"notes": ["Sound, from the elastic constants by the DFT code's r²SCAN+rVV10: in a polycrystal 7.11 km/s lengthwise and 4.46 in shear, from a bulk modulus of 54.3 GPa, a shear modulus of 45.0 GPa and a density of 2.26 g/cm³. Its acoustic impedance is 16.1 MRayl.", "The three waves' speeds in km/s are 7.21, 4.54 and 4.33 along a; 7.32, 4.91 and 4.54 along b; 6.45, 4.91 and 4.33 along c. Over all directions they range from 3.91 to 7.57.", "Debye temperature: 515 K, from a mean speed of 4.90 km/s, which is over the single crystal's directions and weights the slowest waves most.", "Cahill's model gives 0.95 W/(m K) at 300 K for the conductivity that its lattice would have as a glass, which is roughly the least that it could have.", "Slack's formula gives 18 W/(m K) at 300 K, for 12 atoms in the primitive cell and a Grüneisen parameter of 1.20, which is only guessed from Poisson's ratio, 0.18. No scattering of phonons was calculated."]}, "run_times": {"this_calculation": ["r²SCAN+rVV10 relaxation in a fixed cell for the elastic constants, 6 runs (12 atoms, 1,215 k-points): from 67 s (4 steps) to 1.9 min (3 steps) on 16 vCPUs, summing to 8.8 min."]}}